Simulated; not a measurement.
{"formula": "In2Te2S", "space_group": "I4_1md", "property": "orbital make-up of the electronic states", "method": {"name": "r²SCAN+rVV10, with Löwdin's projections of the states", "program": "our DFT code", "known_error": "In our tests on 61 crystals, our DFT code and VASP agreed within 0.05 eV on a centre and 1 point on a share nine times in ten, but another choice of orbitals often changes a share by 10 to 60% of itself, and typically moves a centre by 0.1 eV, or by 0.3 for an early metal's d and 0.7 for a metal's p."}, "notes": ["Our DFT code projects the states on free atoms' orbitals, made orthogonal by Löwdin's method, and our own script averages over energy, so counts and shares are approximate.", "A shell's centre is the mean energy of the middle 80% of its filled states, over all its element's atoms, and its marks are the means around their 10% and 90% points. Its count includes its share of the bonds, so a formally empty shell has one too.", "Energies are from the valence-band top, and states are counted down to −17 eV. A shell may have gaps between its marks, so its centre is a mean and needn't be a level. Weight in a distant band can pull a mark far out, and the centre too.", "The shares of the highest filled and the lowest empty state are means over any states that are degenerate with them. Those within 0.3 eV can differ, since a flatter band nearby can outweigh that state.", "The rest of the states lies in shells that aren't named, such as most elements' outer s, or in no orbital, as between the atoms.", "These states are calculated without spin–orbit coupling, which would split In 5p and Te 5p.", "The remaining notes are on the crystal's structure and ground state.", "The gap in r²SCAN+rVV10 is typically 20 to 30% too narrow, by our tests."], "structure": {"cell": {"a": 7.837, "c": 12.942}, "sites": [["In", "8b", 0, 0.2445, 0], ["Te", "8b", 0, 0.2363, 0.2163], ["S", "4a", 0, 0, 0.6443]], "relaxed_in": "r²SCAN+rVV10", "starting_structure": "a calculated one from the Alexandria database"}, "values": {"filled_shells": {"In 5s": {"electrons_per_atom": 1.1, "centre_eV": -5.98, "lower_mark_eV": -11.8, "upper_mark_eV": -3.9}, "In 5p": {"electrons_per_atom": 1.6, "centre_eV": null, "lower_mark_eV": null, "upper_mark_eV": -1.5}, "Te 5s": {"electrons_per_atom": 1.7, "centre_eV": -10.73, "lower_mark_eV": -11.9, "upper_mark_eV": -6.6}, "Te 5p": {"electrons_per_atom": 4.3, "centre_eV": -2.27, "lower_mark_eV": -5.0, "upper_mark_eV": -0.7}, "S 3p": {"electrons_per_atom": 4.7, "centre_eV": -2.18, "lower_mark_eV": -4.8, "upper_mark_eV": -1.0}}, "shares_within_0.3_eV_of_the_valence_band_top_percent": {"Te 5p": 81, "S 3p": 9, "In 5p": 5, "Te 5s": 2, "In 5s": 1, "the rest": 2}, "shares_within_0.3_eV_of_the_conduction_band_bottom_percent": {"In 5s": 39, "Te 5p": 32, "S 3p": 9, "In 5p": 9, "Te 5s": 2, "the rest": 9}, "shares_of_the_highest_filled_state_percent": {"Te 5p": 81, "S 3p": 12, "In 5p": 3, "Te 5s": 2, "the rest": 2}, "shares_of_the_lowest_empty_state_percent": {"In 5s": 46, "Te 5p": 24, "S 3p": 12, "Te 5s": 6, "In 5p": 2, "the rest": 10}}, "ground_state": {"method": "r²SCAN+rVV10", "program": "our DFT code", "energy_above_hull_meV_per_atom": 126, "magnetic_order": "none"}, "notes_on_the_results": {"notes": ["Part of In 5p lies far down, among the s bands, which pull its lower mark down to −11.6 eV, and can pull its centre too, which comes out at −4.66 eV, so neither is given as a value.", "The remaining notes are on the crystal's structure and ground state.", "Another structure of this formula, one from Alexandria in space group C2/m, lies 61 meV per atom below the crystal."]}, "run_times": {"this_property": ["Our DFT code, r²SCAN+rVV10 single point with density of states (10 atoms, 4×4×4 k-mesh, 9×9×9 k-mesh for the density of states): 31 s on 16 vCPUs (AMD EPYC)."]}}